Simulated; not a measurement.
{"formula": "FeSi2", "space_group": "Fm-3m", "property": "electron–phonon coupling and superconductivity", "method": {"name": "An attempt at harmonic phonons and their coupling to the electrons by linear response in r²SCAN, without spin–orbit coupling", "program": "dft", "known_error": "In our tests, several metals that have been made had an imaginary phonon in PBEsol, and of the 48 that didn't, three had one in r²SCAN."}, "notes": ["The run wasn't on the structure given, but on the one to which it relaxes again in r²SCAN without moments.", "The remaining notes are on the crystal's structure and ground state.", "r²SCAN puts the magnetic metals Cr, Fe and Co too low in energy beside many of their compounds, so one that has been made can seem unstable, most of all where that element is among its competing phases.", "r²SCAN can give a metal moments that are too large, or that the real one lacks, and can choose the wrong order."], "caution": "The crystal's structure or ground state is in some doubt; see the notes after the results.", "structure": {"cell": {"a": 5.37}, "sites": [["Fe", "4a", 0, 0, 0], ["Si", "8c", 0.25, 0.25, 0.25]], "relaxed_in": "r²SCAN", "starting_structure": "a calculated one from the Materials Cloud three-dimensional crystals database, as copied in the data set Massive Atomic Diversity"}, "values": {"electron_phonon_coupling_lambda": null, "superconducting_temperature_K": null}, "ground_state": {"method": "r²SCAN", "program": "dft", "energy_above_hull_meV_per_atom": 205, "magnetic_order": "antiferromagnetic"}, "notes_on_the_results": {"notes": ["No value is given. The ground state has moments, which a run in PBEsol didn't keep, and this calculation is of the crystal without them.", "In r²SCAN it has an imaginary harmonic phonon, of 10.4i meV at q = (1, 0.5, 0) in the reciprocal axes of the cell that is given. The crystal may distort, or be held by its atoms' own motion, or the functional may be wrong. In that phonon, Si has 56% of the atoms' mean square displacement and Fe 44%. Of the mean square motion between Si and its nearest neighbours (Fe), 1% is along the bonds and the rest across them.", "The remaining notes are on the crystal's structure and ground state.", "The crystal lies 205 meV per atom above another structure of this formula, a measured one (COD 2106045) in space group Cmce.", "In its magnetic order, a distortion strains the crystal by up to 0.3%, which is averaged out in the structure that is given."]}, "run_times": {"this_property": ["r²SCAN single point (3 atoms, 6×6×6 k-mesh): 4 s on 4 vCPUs (AMD EPYC).", "r²SCAN relaxation, 2 runs (3 atoms): 6 s (1,024 k-points, 5 steps) and 9 s (18×18×18 k-mesh, 4 steps) on 4 vCPUs (AMD EPYC).", "r²SCAN DFPT electron–phonon coupling with its ground state, Boltzmann resistivity and Eliashberg equations, stopped early after an imaginary phonon (3 atoms, 12×12×12 k-mesh, 4×4×4 q-mesh): 34 s on 16 vCPUs (AMD EPYC).", "Together these used 10 vCPU-minutes."]}}